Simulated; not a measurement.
{"material": "amorphous Zr₆₃Si₂₉Hf₈ oxide", "nominal_atomic_percent": {"Hf": 2.67, "O": 66.67, "Si": 9.67, "Zr": 21.0}, "how_its_cells_were_made": "The learned potential PET-MAD-S 1.6 cooled 6 melts of about 100 atoms (starting temperature 3900 to 4500 K) at 85 to 98 K/ps, with its pressure corrected to DFT's, to 45% of their starting temperature, and then to 300 K in a few ps. VASP, in r²SCAN+rVV10 without spin, then relaxed each glass's atoms and volume at 0 K. Springs kept the hot anions from pairing. So fast a quench leaves more disorder than a real glass has, and the composition may really crystallise or unmix.", "cell": "Number 2 of 6. One cell's values scatter about the glass's.", "atoms_in_the_cell": {"Hf": 2, "O": 66, "Si": 10, "Zr": 21}, "structure": {"method": "A learned potential's quench, last relaxed in r²SCAN+rVV10 by our DFT code.", "cubic_cell_side_angstrom": 10.786, "positions_angstrom": {"Hf": [[3.41, 7.16, 1.16], [0.86, 8.36, 2.82]], "O": [[4.85, 10.76, 3.16], [9.02, 0.65, 0.89], [0.09, 9.76, 6.94], [3.92, 5.12, 4.95], [9.39, 7.95, 8.59], [5.64, 6.61, 6.04], [2.25, 3.83, 2.88], [6.18, 0.98, 5.86], [5.46, 2.48, 1.15], [7.99, 7.91, 5.63], [10.49, 9.89, 10.09], [6.28, 0.28, 1.31], [4.0, 3.72, 9.82], [7.77, 6.28, 7.6], [4.21, 2.84, 6.12], [4.43, 5.7, 2.19], [4.03, 6.97, 9.97], [2.8, 1.92, 1.28], [7.14, 6.71, 9.92], [10.27, 3.36, 3.54], [4.86, 9.73, 9.08], [10.03, 8.95, 1.62], [8.73, 5.53, 5.07], [2.91, 8.53, 2.75], [1.1, 2.48, 5.34], [6.87, 1.76, 3.37], [9.26, 5.35, 2.25], [2.45, 6.19, 7.21], [8.01, 3.12, 1.1], [6.54, 4.5, 3.83], [2.74, 0.75, 4.56], [9.82, 1.31, 8.49], [0.82, 0.05, 1.6], [10.62, 7.09, 6.01], [4.35, 1.11, 8.01], [10.12, 3.51, 6.49], [1.29, 9.26, 4.61], [2.65, 10.56, 10.5], [0.93, 5.97, 9.31], [9.3, 5.03, 8.85], [0.83, 1.62, 10.38], [2.53, 5.23, 0.55], [1.59, 1.1, 7.86], [6.55, 1.95, 9.01], [7.53, 8.73, 0.83], [1.12, 6.43, 2.83], [8.06, 10.55, 6.82], [3.33, 7.58, 5.56], [1.53, 7.93, 0.76], [1.8, 8.52, 8.58], [10.04, 1.0, 5.04], [4.99, 8.42, 0.99], [0.71, 3.5, 8.69], [7.83, 9.91, 3.6], [4.55, 2.53, 3.38], [7.48, 10.31, 9.45], [6.44, 8.56, 7.73], [6.99, 7.08, 2.75], [2.82, 9.87, 6.52], [4.44, 5.09, 7.65], [8.33, 2.8, 5.0], [9.71, 7.66, 3.63], [6.62, 3.65, 6.88], [9.55, 6.76, 10.66], [10.73, 4.2, 0.31], [5.24, 8.37, 4.02]], "Si": [[3.89, 6.07, 6.31], [1.86, 0.85, 0.58], [10.18, 10.39, 0.85], [0.51, 1.88, 8.82], [10.77, 4.66, 9.57], [10.21, 2.68, 5.08], [9.3, 7.06, 5.09], [5.5, 1.36, 2.44], [8.59, 6.59, 9.18], [6.91, 7.4, 6.74]], "Zr": [[2.9, 2.87, 4.56], [7.34, 1.53, 0.12], [3.75, 3.68, 1.3], [3.04, 5.49, 9.18], [3.05, 10.36, 8.57], [4.97, 3.05, 8.12], [1.52, 8.03, 6.56], [7.99, 0.5, 4.9], [6.17, 8.46, 10.1], [6.29, 9.26, 2.47], [0.42, 7.93, 9.94], [5.46, 6.27, 3.83], [0.56, 4.69, 2.14], [1.18, 0.37, 5.84], [9.36, 10.09, 8.25], [8.45, 4.45, 6.74], [8.24, 3.77, 2.92], [3.55, 9.51, 4.4], [6.22, 0.08, 7.91], [5.97, 2.86, 5.06], [8.7, 7.28, 1.75]]}}, "density": {"method": "The volume that VASP's r²SCAN+rVV10 gave after the learned potential's quench.", "known_error": "It was 4% from the measured density (root mean square) in 45 oxide glasses and dense films.", "g_per_cm3": 4.78}, "thermal_conductivity": {"method": "Calculated by the harmonic theory of Allen and Feldman, in r²SCAN+rVV10 without spin, by our plane-wave PAW DFT code. That relaxed the cell's atoms again at its volume, to 0.003 eV/Å, and found its force constants by perturbation theory, at 500 eV and Γ. They were interpolated to 4×4×4 wavevectors, with the long-ranged forces of the Born charges. A mode's diffusivity sums its couplings to the others by the heat flux, and we gave that sum's delta function a Gaussian's standard deviation of 1.3 meV, which is four spacings of the lower half of the modes. The modes have Bose–Einstein statistics, and the structure is frozen at every temperature. Anharmonicity, the long free paths of sound waves, any electrons' heat and a film's interfaces are left out.", "known_error": "It usually reads low, and it failed its check on films. For about 55 bulk oxide glasses at room temperature, it gave a median 0.8 of the measured value, and 0.65 to 1.1 for eight in ten. About a quarter of those were measured as diffusivities, which we multiplied by our own heat capacities. For 19 oxide and nitride films the median was 0.8 too, but that range was 0.5 to 1.6, and it predicted the changes between one laboratory's films no better than assuming none. In–Zn and In–Ga–Zn oxides read 0.45 to 0.75, and no oxide of Hf or Zr could be checked. Other temperatures are nearly unchecked, and the cold values can be much lower still, as Si₃N₄'s was at 100 K.", "at_300_k_w_per_m_k": 0.888, "along_x_y_and_z_at_300_k_w_per_m_k": [0.939, 0.903, 0.822], "by_temperature_w_per_m_k": {"100 K": 0.418, "150 K": 0.596, "200 K": 0.726, "250 K": 0.82, "300 K": 0.888, "400 K": 0.975, "500 K": 1.02, "600 K": 1.05}}, "dielectric_response": {"method": "Perturbation theory in r²SCAN+rVV10 by our DFT code, on a shifted 2×2×2 mesh, with the ions' part from the harmonic modes at Γ. One soft mode can dominate that part in a cell.", "known_error": "These weren't themselves checked against measurements. In 356 oxide cells both constants were a median 2% above those of a method in VASP, whose static constant erred by about 25% against measured oxides. That one was 1.6 to 1.8 times too high for five of nine films with much La or Zr, and only 0.4 to 0.6 of the four highest measured constants, those of Nb₂O₅, SrTa₂O₆, LaLuO₃ and a bismuth borate.", "electronic_dielectric_constant": 3.88, "static_dielectric_constant": 16.2, "mean_born_charges_e": {"Hf": 4.9, "O": -2.29, "Si": 3.65, "Zr": 4.98}}, "run_times": ["r²SCAN+rVV10 relaxation, perturbation theory with a field and Allen–Feldman sums in our DFT code (99 atoms): 494 s on 16 vCPUs (AMD EPYC)."]}